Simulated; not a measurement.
{"formula": "AuSb2P", "space_group": "Cm", "property": "optical response and colour of a metal", "method": {"name": "r²SCAN", "program": "dft", "known_error": "In our tests on 21 metals, its reflectance near 633 nm missed the measured one by 4 percentage points in the median, but by 19 to 28 in copper, TiN and AuAl₂, and in an earlier test by 38 in VN."}, "notes": ["The spectrum is that of independent particles, without local fields or spin–orbit coupling. The free electrons' damping isn't calculated, but taken as 0.1 eV. The transitions between bands are smeared by 0.1 eV, and their lifetimes, which would smooth peaks and dips, are left out.", "A reflectance is a flat surface's at normal incidence, and the colour is that of its mirror reflection in daylight. They and ε are means over polarisations. The film is free-standing and has that mean ε, and the sunlight is AM1.5G. The sphere is far smaller than the wavelength, and a value for a range is a mean over photon energy. The dip is the lowest clear local minimum from 390 to 750 nm, and its place is only rough.", "r²SCAN puts the filled d bands of Au too high, so any transitions from them begin too low, in a true metal by some tenths of an eV.", "The lowest plasmon is taken as the first energy at which ε₁ rises through zero with an ε₂ under 2, or under 5 if that zero is sharp. The strongest peak of energy loss can lie far higher. Over 8 eV ε₁ often grazes zero, so the plasmon can be many eV wide, and another zero could have counted. Its energy hasn't been tested against measurement."], "structure": {"cell": {"a": 11.898, "b": 3.811, "c": 4.343, "beta": 109.94}, "sites": [["Au", "2a", 0, 0, 0], ["Sb", "2a", 0.2469, 0, 0.1842], ["Sb", "2a", 0.5154, 0, 0.5165], ["P", "2a", 0.7747, 0, 0.8176]], "relaxed_in": "r²SCAN", "starting_structure": "a calculated one from the Alexandria database"}, "values": {"unscreened_plasma_energy_of_free_electrons_eV": 6.84, "least_unscreened_plasma_energy_over_polarisations_eV": 5.95, "polarisation_of_plasmon_and_onset": "in the direction in which the crystal conducts best", "lowest_plasmon_eV": 16.14, "interband_onset_eV": null, "reflectance_percent": {"450 nm": 68, "550 nm": 65, "633 nm": 67, "650 nm": 67}, "permittivity_at_633_nm": {"ε1": -13, "ε2": 25}, "dip_in_reflectance": {"wavelength_nm": 550, "reflectance_percent": 65}, "interband_ε2": {"0.5 eV": 33, "0.75 eV": 52, "1 eV": 52, "1.25 eV": 40, "1.5 eV": 30, "2 eV": 24, "3 eV": 17, "5 eV": 5.2}, "plasmonic_quality_−ε1/ε2_at_633_nm": 0.52, "colour_CIELAB": {"L*": 85, "a*": 2, "b*": -2, "C*": 2}, "sunlight_absorbed_by_an_opaque_piece_percent": 30, "daylight_through_a_10_nm_film_percent": 18, "width_of_hyperbolic_range_eV": 0.0, "absorption_of_a_small_sphere_in_water_um2_per_um3": {"400 to 700 nm": 9.6, "700 to 1350 nm": 3.7}, "mean_interband_ε2_from_800_to_2500_nm": 43}, "ground_state": {"method": "r²SCAN", "program": "dft", "energy_above_hull_meV_per_atom": 118, "magnetic_order": "none"}, "notes_on_the_results": {"notes": ["The free electrons' plasma energy is 6.84 eV (7.9 nearly perpendicular to the bc plane, 6.5 along b and 6.0 at 8° from c). The plasmon is given for light polarised in the direction in which the crystal conducts best. With the transitions between bands, the lowest plasmon lies at 16.14 eV, where that polarisation's ε₁ rises through zero and ε₂, with the free electrons' part, is 0.60.", "Up to 8 eV, the mean ε₂ of the transitions between bands has a local peak of 55 at 0.9 eV. For light polarised in the direction in which the crystal conducts best, the ε₂ of the transitions between bands is already over 1 at 0.3 eV, the lowest energy that is looked at, so no onset is given. A clear window, in which it stays under 1 just above the plasmon, is looked for only where the plasmon lies under 5 eV.", "At 633 nm, by axis, ε is −33 + 26i nearly perpendicular to the bc plane, −8.2 + 27i along b and 1.7 + 23i at 6° from c. Depending on the polarisation, the reflectance runs from 55 to 82%, a contrast of 27 points.", "The absorption of a small sphere of it in water has no strong, clear peak between 0.5 and 5 eV, but rises to 105 μm² per μm³ by 5 eV. The sphere's plasmon needs ε₁ near −3.5 and a small ε₂.", "From 1.54 eV to 2.67 eV, ε₁ is negative for one polarisation and positive for another. But to count as hyperbolic it has to be larger in size than ε₂ in both, and no such range is 0.05 eV wide. Within that stretch it comes nearest at 2.28 eV, where ε is −25 + 17i nearly perpendicular to the bc plane and 6.3 + 23i at 4° from c."]}, "run_times": {"this_property": ["r²SCAN single point with independent-particle optics (4 atoms, 720 k-points, 180-point k-mesh for the optics, 55 bands, k·p interpolation between the k-points): 1.7 min on 4 vCPUs (Intel Xeon)."]}}